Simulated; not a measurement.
{"formula": "Cs2MnBr4Cl2", "space_group": "I4/mmm", "property": "refractive index and optical absorption", "method": {"name": "r²SCAN+U+rVV10 by independent particles, moved to HSE06's gap, without excitons, local fields, phonons or spin–orbit coupling", "program": "dft", "known_error": "We have no test on magnets, and in our tests on 54 other crystals with direct gaps over 1.2 eV, it missed the refractive index measured below the gap by 3% on average."}, "notes": ["HSE06 can hold up moments and open a false gap in a compound that is really a metal, as many with one d electron or a mixed valence are.", "The onsets share the error of HSE06's gap. In our tests on 44 magnetic insulators of 3d metals, HSE06 missed the measured gap, mostly an edge of absorption, by 0.7 eV on average, and was usually too wide.", "The remaining notes are on the crystal's structure and ground state.", "In our tests on five chlorides and bromides, the gap in r²SCAN with a U was up to 1.5 eV too narrow.", "r²SCAN+U+rVV10 can choose the wrong magnetic order, or give one to a crystal that really has none."], "caution": "Some of these results are doubtful; see the notes after them.", "values": {"refractive_index_at_long_wavelengths": 2.17, "electronic_permittivity": 4.73, "refractive_index_at_589_nm": 2.26, "refractive_index_at_589_nm_by_polarisation": {"across c": 2.31, "along c": 2.59}, "birefringence_at_long_wavelengths": 0.263, "birefringence_at_589_nm": 0.365, "abbe_number": null, "onset_of_direct_absorption_at_1_per_μm_eV": 1.4, "onset_above_band_gap_eV": 0.2, "onset_of_direct_absorption_at_10_per_μm_eV": 1.86, "direct_absorption_at_589_nm_per_μm": 33, "efficiency_of_an_ideal_solar_cell_0.5_μm_thick_by_direct_absorption_percent": 26.3}, "structure": {"cell": {"a": 7.298, "c": 10.611}, "sites": [["Cs", "4d", 0, 0.5, 0.25], ["Mn", "2a", 0, 0, 0], ["Br", "8h", 0.241, 0.241, 0], ["Cl", "4e", 0, 0, 0.2166]], "relaxed_in": "r²SCAN+U+rVV10 (U = 1.7 eV on Mn)", "starting_structure": "a calculated one from the Alexandria database"}, "ground_state": {"method": "r²SCAN+U+rVV10", "program": "dft", "energy_above_hull_meV_per_atom": 46, "magnetic_order": "antiferromagnetic"}, "notes_on_the_results": {"notes": ["Every transition is moved up by 0.76 eV, which makes the least direct gap 1.22 eV, as in HSE06. The band gap in HSE06 is 1.19 eV, and without phonons nothing is absorbed between the two.", "The transition across r²SCAN+U+rVV10's least direct gap is forbidden or nearly so: its Kane energy 2|p|²/m is under 0.01 eV. The first transition at that point whose mean Kane energy is 1 eV or more lies 2.66 eV higher.", "Some polarisation reaches 1 per μm at 1.37 eV, and at 1.94 eV all of them do, a spread of 0.57 eV. By axis, it is first reached at 1.37 eV across c and 1.94 eV along c.", "Up to 8 eV, the mean ε₂, smoothed by 0.1 eV, has peaks of 5.9 at 2.1 eV, 5.8 at 4.2 eV and 1.8 at 6.6 eV.", "Light of 589 nm lies above the direct gap, so the index there is the real part of a complex one, which we haven't tested and which can change fast with the wavelength. The mean index doesn't rise from 656 nm to 486, where it is 2.99 and 1.50, so it has no Abbe number.", "Sunlight (AM1.5G) offers 40.3 mA/cm² above the band gap of 1.19 eV, of which a film 500 nm thick on a mirror, with no reflection at its front, absorbs 32.0. With only the radiative loss of a perfect absorber with that gap, a film's efficiency would be 26.3%. That is as uncertain as the absorption near the edge.", "The shift exceeds the gap that it corrects, so the strength of the absorption near the edge is uncertain. Where that absorption is strong, the index is uncertain too, even at long wavelengths. In a magnet one shift for all transitions is crude, and those within an ion's own shell, which colour many such crystals, are missing.", "The order of its spins splits polarisations that the given structure makes alike, so the spread of the onsets is unsure, and the birefringence may owe something to that order."]}, "run_times": {"this_property": ["HSE06 single point with band energies (18 atoms, 16 k-points, bands at 3 k-points, spin-polarised): 36 s on 16 vCPUs (AMD EPYC).", "r²SCAN+U+rVV10 single point with independent-particle optics (18 atoms, 216 k-points, 183 bands, k·p interpolation between the k-points, spin-polarised): 2.1 min on 16 vCPUs (AMD EPYC).", "r²SCAN+U+rVV10 single point with independent-particle optics (18 atoms, 216 k-points, 1 k-point for the optics, 34 empty bands, spin-polarised): 59 s on 16 vCPUs (AMD EPYC).", "Together these used 59 vCPU-minutes."]}}